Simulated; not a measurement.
{"formula": "BaAgN", "space_group": "C2/m", "property": "band gap", "method": {"name": "HSE06, without phonons or spin–orbit coupling", "program": "dft", "known_error": "In our tests HSE06 closed several narrow gaps, of up to 0.3 eV, and an optical one of 0.75 eV. A zero can also be false where the real crystal has a lower symmetry."}, "notes": ["The calculation keeps the crystal's symmetry, so it could miss a gap that needs orbitals or charges to order, or atoms to pair."], "structure": {"cell": {"a": 8.112, "b": 4.486, "c": 7.967, "beta": 105.46}, "sites": [["Ag", "4i", 0.1612, 0, -0.0097], ["Ba", "4i", 0.4128, 0, 0.6932], ["N", "4i", 0.0781, 0, 0.5387]], "relaxed_in": "r²SCAN+rVV10", "starting_structure": "a calculated one from the Alexandria database"}, "values": {"band_gap_eV": 0.0}, "ground_state": {"method": "r²SCAN+rVV10", "program": "dft", "energy_above_hull_meV_per_atom": 69, "band_gap_eV": 0.0, "magnetic_order": "none"}, "run_times": {"this_property": ["HSE06 single point with band energies (6 atoms, 108 k-points, bands at 8 k-points): 21 s on 16 vCPUs (AMD EPYC).", "HSE06 single point (6 atoms, 108 k-points): 13 s on 16 vCPUs (AMD EPYC).", "Together these used 9.1 vCPU-minutes."]}}